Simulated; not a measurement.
{"step": "C–O + HF → C–F + H–O", "site": "one of the stack's own C–O bonds", "place": "0.4 Å into the amorphous SiO₂ from interface 1, 4H-SiC(1-100) under SiO₂", "stack": "SiO₂ on 4H-SiC(1-100)", "series": ["the reactions of one bond (at C155–O200, one of the stack's own C–O bonds) in a stack of SiO₂ on 4H-SiC(1-100), by the reagent"], "model": "The clean cell has 265 atoms and is 12.3 × 10.1 Å in the plane. It repeats 13 Å of 4H-SiC and 12 Å of amorphous SiO₂, with no vacuum. In the plane the 4H-SiC has r²SCAN's lattice constant (a = 3.078 Å). The film is one small, fully bonded network of about 2.2 g/cm³, which stands in for the glass. Interface 1 has seven Si–O, four C–Si and three C–O bonds to the film. Interface 2 has seven Si–O, five C–Si and two C–O bonds to the film. The cell is one of 48 networks that were annealed by switching bonds under a model of springs, with four H atoms on chosen sorts of site. The learned potential PET-MAD relaxed the lowest, and r²SCAN chose among eight for a low energy, a clean gap, a small field in the channel and a usual density. The cell was aged until 47 anneals and pushes with PET-MAD proposed nothing that r²SCAN put 0.01 eV lower. r²SCAN then relaxed its atoms and its period. A real interface has many local structures, and this is only one.", "method": "Plane-wave PAW DFT in our DFT code, with waves that fade out about a cutoff of 510 eV and end at 561, the one k-point (¼, ¼, ¼) and 0.01 eV of Gaussian smearing. A model of springs sketched routes for this step, with its possible partners and the sides from which they meet. A learned potential followed those, and proposed 2 routes. The meta-GGA r²SCAN took a single point at each one's top, and relaxed the ends of each, with all atoms free in a fixed lattice. It ran a climbing-image nudged elastic band of five inner images on 1 of them. The screened hybrid HSE06 then relaxed that route's ends and band again. The values in the double range-separated hybrid HISS are single points on HSE06's structures. The values in r²SCAN+rVV10 and the GGA RPBE are single points on r²SCAN's structures. The periodic images of each stage's fitted dipole are removed by this study's own model of layered dielectrics. Every functional's start, top and end were solved with a search for lower electronic states. This is one step at one site of one model, and another mechanism can be lower. The energies have no vibrations, tunnelling or temperature.", "known_errors": "Against 10 measured activation energies of H₂'s reaction with dangling bonds and of the H's loss, with zero-point terms, HSE06 was 0.35 eV off on average (16% of their size). That missed our marks, but beat predicting no change between like cases. The others' mean misses were: HISS 0.36 eV (17%), r²SCAN 0.39 eV (18%). At the Si and Ge of a channel, its barriers counted from H₂ in the gas were on average 0.33 eV too low (21%), and its energies to free an H atom 0.48 eV too high (18%). Some of the measured barriers count from H₂ dissolved in the oxide, which could move that first error by 0.1 eV (6%) either way. Those are all in Si, SiGe, SiC or SiO₂, and no other material's, passivant's or step's energy was checked. In 162 cases drawn at random, a wider search from another seed found a top over 0.1 eV lower in r²SCAN for 11, by up to 1.05 eV (65% of its barrier). In 124 cases, VASP's r²SCAN barrier on the same structures differed by 0.01 eV on average (0.9%).", "notes": ["In HSE06 and r²SCAN an atom over 5 Å away moves by over 0.4 Å between the ends, so the energies may include a change in the stack itself."], "conventions": "The reaction energy is the end's less the start's. Each is this route's own local minimum, with the reactants or the products side by side, and their lowest form can lie well under it. Atoms keep their numbers in the clean stack, but for added ones and the site's own H, which follow those, and z runs across the layers. Each near atom is given in one periodic image, so a bond may cross the cell's edge. An IAO charge is an atom's charge in our DFT code's intrinsic atomic orbitals.", "bonds_in_HSE06": {"broken": ["C155–O200", "F266–H267"], "formed": ["C155–F266", "O200–H267"]}, "barrier_eV": {"HSE06": 2.14, "HISS": 2.21, "r²SCAN": 1.86, "r²SCAN+rVV10": 1.86, "RPBE": 1.76}, "reverse_barrier_eV": {"HSE06": 0.97, "HISS": 1.03, "r²SCAN": 0.75, "r²SCAN+rVV10": 0.74, "RPBE": 0.74}, "reaction_energy_eV": {"HSE06": 1.16, "HISS": 1.18, "r²SCAN": 1.11, "r²SCAN+rVV10": 1.12, "RPBE": 1.02}, "eV over the neutral site alone and HF in the gas": {"start": {"HSE06": 0.05, "HISS": -0.03, "r²SCAN": -0.22, "r²SCAN+rVV10": -0.41, "RPBE": 0.5}, "top": {"HSE06": 2.18, "HISS": 2.18, "r²SCAN": 1.64, "r²SCAN+rVV10": 1.46, "RPBE": 2.26}, "end": {"HSE06": 1.21, "HISS": 1.16, "r²SCAN": 0.9, "r²SCAN+rVV10": 0.71, "RPBE": 1.52}}, "agreement_of_the_functionals": {"spread_of_the_barrier": "0.45 eV, or 21% of HSE06's barrier", "all_give_the_reaction_energy_one_sign": true}, "paths": {"HSE06": {"distance_along_it_angstrom": [0.0, 0.91, 1.46, 2.73, 3.7, 4.47, 5.28], "uncorrected_energy_eV": [0.0, 0.03, 0.1, 1.07, 2.13, 1.35, 1.16], "lengths_angstrom": {"C155–O200": [1.47, 1.47, 1.48, 1.59, 2.4, 2.67, 2.91], "C155–F266": [2.84, 2.88, 2.82, 2.42, 2.07, 1.49, 1.46], "O200–H267": [1.42, 1.39, 1.38, 1.0, 0.98, 0.96, 0.96], "F266–H267": [0.97, 0.97, 0.98, 1.52, 1.51, 1.49, 1.57]}}, "r²SCAN": {"distance_along_it_angstrom": [0.0, 0.91, 1.85, 2.67, 3.64, 4.35, 5.15], "uncorrected_energy_eV": [0.0, 0.03, 0.23, 1.02, 1.86, 1.29, 1.11], "lengths_angstrom": {"C155–O200": [1.49, 1.5, 1.52, 1.65, 2.44, 2.68, 2.91], "C155–F266": [2.84, 2.88, 2.72, 2.45, 2.1, 1.53, 1.49], "O200–H267": [1.42, 1.39, 1.35, 1.04, 0.99, 0.96, 0.96], "F266–H267": [0.98, 0.98, 0.99, 1.4, 1.48, 1.49, 1.58]}}}, "hydrogen's_vibrations_in_r²SCAN": {"moving_atoms_with_all_others_held": ["H267"], "harmonic_modes_per_cm": {"start": [849, 1067, 2822], "top": [785, 890, 3068], "end": [583, 811, 3640]}, "note": "The top's unstable mode needs atoms that are held here, so it isn't among these, and the top's zero-point term keeps a mode too many.", "zero_point_energy_to_add_eV": {"barrier": {"H": 0.0, "D": 0.0}, "reverse_barrier": {"H": -0.018, "D": -0.013}, "reaction_energy": {"H": 0.018, "D": 0.013}}}, "rates": {"about": "Estimates as (kT/h) exp(−barrier/kT), with any zero-point term above, and with no entropy or tunnelling. They are for atoms that already lie as at that end, so the supply of a reactant isn't in them. A barrier under 0.15 eV has none, nor has a path with no top between its ends, or an end that is held or that lies over a dip. The isotope ratio is from the harmonic partition functions of the modes above. An error of 0.1 eV is a factor of 18 at 125 °C, and of 6 at 400 °C.", "forward at 125 °C": {"log10_per_second": {"HSE06": -14.2, "HISS": -15.1, "r²SCAN": -10.6, "r²SCAN+rVV10": -10.6, "RPBE": -9.4}, "spread_in_decades": 5.7, "rate_over_that_with_D_for_every_moving_H": 1.0}, "forward at 400 °C": {"log10_per_second": {"HSE06": -2.9, "HISS": -3.4, "r²SCAN": -0.8, "r²SCAN+rVV10": -0.8, "RPBE": 0.0}, "spread_in_decades": 3.4, "rate_over_that_with_D_for_every_moving_H": 1.0}, "reverse at 125 °C": {"log10_per_second": {"HSE06": 0.9, "HISS": 0.1, "r²SCAN": 3.7, "r²SCAN+rVV10": 3.8, "RPBE": 3.8}, "spread_in_decades": 3.7, "rate_over_that_with_D_for_every_moving_H": 1.2}, "reverse at 400 °C": {"log10_per_second": {"HSE06": 6.0, "HISS": 5.6, "r²SCAN": 7.7, "r²SCAN+rVV10": 7.7, "RPBE": 7.7}, "spread_in_decades": 2.1, "rate_over_that_with_D_for_every_moving_H": 1.1}}, "electrons_in_HSE06": {"gap of 4H-SiC, eV": 3.13, "start": {"iao_charges": {"F266": -0.53, "H267": 0.44, "C155": -0.6, "O200": -0.62}}, "top": {"iao_charges": {"F266": -0.54, "H267": 0.41, "C155": -0.53, "O200": -0.82}, "localised orbitals over the valence edge of 4H-SiC": [{"eV": 1.98, "spin": "both", "filling": 0.0, "largest_shares": {"C155": 0.53, "F266": 0.1}}]}, "end": {"iao_charges": {"F266": -0.31, "H267": 0.4, "C155": -0.53, "O200": -0.85}}}, "ends_in_HSE06": {"start": [{"atom": "F266", "bonds_angstrom": {"H267": 0.968}}, {"atom": "H267", "bonds_angstrom": {"F266": 0.968}}, {"atom": "C155", "bonds_angstrom": {"O200": 1.472, "Si141": 1.87, "Si153": 1.912, "Si137": 1.927}, "bond_angles_degrees": [94.8, 107.7, 108.9, 110.5, 113.3, 120.9]}, {"atom": "O200", "bonds_angstrom": {"C155": 1.472, "Si180": 1.691}, "bond_angles_degrees": [121.3]}], "end": [{"atom": "F266", "bonds_angstrom": {"C155": 1.461}}, {"atom": "H267", "bonds_angstrom": {"O200": 0.957}}, {"atom": "C155", "bonds_angstrom": {"F266": 1.461, "Si137": 1.88, "Si153": 1.923, "Si141": 1.923}, "bond_angles_degrees": [92.1, 108.6, 109.6, 110.8, 115.8, 119.3]}, {"atom": "O200", "bonds_angstrom": {"H267": 0.957, "Si180": 1.615}, "bond_angles_degrees": [123.7]}]}, "near_atoms_in_HSE06_angstrom": {"start": {"H267": [-0.66, -0.39, 0.18], "O200": [0.41, -0.09, -0.7], "F266": [-1.55, -0.64, 0.48], "C155": [-0.14, -0.57, -1.98], "Si180": [2.07, 0.18, -0.5], "O249": [-0.22, 2.6, -0.41], "O230": [2.24, 1.8, -0.3], "O212": [1.09, 1.17, 2.49], "O257": [-0.01, -2.98, -0.39], "Si141": [1.28, 0.09, -3.01], "Si153": [-0.2, -2.48, -1.92], "Si169": [1.2, 2.72, -1.16], "O237": [-0.96, -0.21, 3.16], "Si137": [-1.79, 0.14, -2.68], "O211": [2.44, -0.51, 0.88], "O250": [0.52, -2.53, 2.14], "C156": [2.76, -0.52, -2.03], "Si186": [2.39, 0.23, 2.32], "O233": [-3.26, 0.55, 2.02], "H161": [-3.41, -0.13, -0.88], "C143": [1.26, 1.98, -2.86], "Si165": [-2.52, -0.56, 2.93], "O220": [-2.82, -1.99, 2.34], "C160": [-3.35, -0.52, -1.9], "H162": [2.86, -2.85, -0.55], "O251": [-3.32, -2.84, -0.21], "C140": [-1.8, -3.07, -2.7], "C124": [1.28, -0.57, -4.7], "C123": [-1.79, -0.52, -4.49]}, "top, those over 0.1 Å from the start": {"H267": [0.0, 0.0, 0.0], "O200": [0.86, -0.46, -0.09], "F266": [-1.35, 0.22, -0.64], "C155": [-0.29, -0.66, -2.19], "Si180": [2.33, 0.18, -0.33], "O212": [1.3, 1.17, 2.45], "O257": [-0.1, -3.04, -0.38], "Si141": [1.28, 0.11, -2.87], "O237": [-0.78, -0.19, 3.09], "Si137": [-1.9, 0.14, -2.62], "O211": [3.14, -0.26, 0.97], "Si186": [2.68, 0.31, 2.41], "O233": [-3.04, 0.58, 1.94], "H161": [-3.54, -0.19, -0.9], "Si165": [-2.34, -0.54, 2.87], "O220": [-2.56, -1.91, 2.12], "C160": [-3.46, -0.57, -1.92], "C124": [1.23, -0.57, -4.6]}, "end, those over 0.1 Å from the start": {"H267": [0.34, -0.52, 0.32], "O200": [1.27, -0.74, 0.41], "F266": [-0.79, -0.08, -0.67], "C155": [-0.38, -0.59, -1.98], "Si180": [2.47, 0.13, -0.24], "O212": [1.37, 1.24, 2.45], "O257": [-0.13, -3.02, -0.36], "Si141": [1.22, 0.1, -2.8], "O237": [-0.71, -0.18, 3.04], "Si137": [-1.91, 0.11, -2.81], "O211": [3.48, -0.03, 1.0], "O250": [0.51, -2.64, 2.2], "C156": [2.77, -0.52, -1.93], "Si186": [2.77, 0.38, 2.42], "O233": [-2.98, 0.56, 1.92], "Si165": [-2.27, -0.56, 2.85], "O220": [-2.47, -1.93, 2.09], "C124": [1.21, -0.57, -4.55], "C123": [-1.87, -0.54, -4.57]}}, "run_times": ["r²SCAN relaxation in our DFT code (265 atoms): 40 s on 16 vCPUs (AMD EPYC).", "r²SCAN single point with a search for lower states in our DFT code (265 atoms): 95 s on 16 vCPUs (AMD EPYC).", "sketches of the reaction's routes from a model of springs: 6 s on 2 vCPUs (AMD EPYC).", "searches for saddles and their ends with a learned potential, and not DFT (267 atoms): 15 s on one shared H100.", "r²SCAN single point in our DFT code, 2 runs (267 atoms): 43 to 74 s each on 16 vCPUs (AMD EPYC, Intel Xeon).", "r²SCAN relaxation of a reaction's end in our DFT code, 4 runs (267 atoms): 91 to 136 s each on 16 vCPUs (Intel Xeon, Intel Xeon 6975P-C).", "r²SCAN elastic band in our DFT code (267 atoms): 35 s on one H100.", "r²SCAN single point with a search for lower states in our DFT code, 3 runs (267 atoms): 11 to 14 s each on one H100.", "HSE06 relaxation in our DFT code (265 atoms): 244 s on 16 vCPUs (AMD EPYC).", "HSE06 single point with a search for lower states in our DFT code (265 atoms): 29 s on one H200.", "HSE06 relaxation of a reaction's end in our DFT code, 2 runs (267 atoms): 13 to 14 s each on one H100.", "HSE06 elastic band in our DFT code (267 atoms): 95 s on one H100.", "HSE06 single point with a search for lower states in our DFT code, 3 runs (267 atoms): 29 to 31 s each on one H100.", "HISS single point with a search for lower states in our DFT code, 4 runs (265 to 267 atoms): 44 to 60 s each on one H100.", "RPBE single point with a search for lower states in our DFT code, 3 runs (267 atoms): 10 s each on one H100.", "RPBE single point with a search for lower states in our DFT code (265 atoms): 102 s on 16 vCPUs (AMD EPYC).", "r²SCAN+rVV10 single point with a search for lower states in our DFT code, 3 runs (267 atoms): 11 to 15 s each on one H100.", "r²SCAN+rVV10 single point with a search for lower states in our DFT code (265 atoms): 130 s on 16 vCPUs (AMD EPYC).", "r²SCAN displacements of hydrogen in our DFT code, 3 runs (267 atoms): 195 to 205 s each on 16 vCPUs (AMD EPYC 9755)."]}